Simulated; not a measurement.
{"formula": "HfNiSn", "space_group": "F-43m", "property": "point defect", "of": {"defect": "Ga on Sn's site"}, "method": {"name": "r²SCAN supercell at one k-point, searched from several starting structures in PBEsol, corrected for its size, and set against HSE06's band edges", "program": "VASP 6.6.1, with our DFT code for the band edges and the permittivity, and pydefect 0.10.1 for the correction", "known_error": "Twenty-four acceptors' levels were 0.26 eV from measured ones on average, and mostly too deep; formation energies were 0.5 eV off for Schottky and Frenkel pairs, nearly all in halides, and a like calculation of neutral oxygen vacancies was 0.8 eV off."}, "notes": ["Charges from +1 to −1 were calculated, in a supercell of 48 atoms whose images lie 10.5 Å apart. There, at one mean-value k-point, away from Γ, VASP relaxed eight defect structures with PBEsol, and then, with r²SCAN, the best at each charge that the defect held. A relaxation stops, often at its first step in the second functional, once it is predicted to gain under 4 meV more in the first or 8 meV in the second, and that gain is counted. One that runs out of steps may have up to 50 meV left. The size correction (after Kumagai and Oba) uses a static permittivity of 23.", "This method can miss carriers that trap themselves on low-spin Co in its oxides, so it may miss one on Ni here, and a shallow level may in truth be deep.", "Only the nearest neighbours are listed, so longer bonds may be left out.", "The remaining notes are on the crystal's structure and ground state.", "In an intermetallic compound, boride, carbide or silicide of a transition metal, the gap in r²SCAN can be too wide as well as too narrow."], "caution": "The crystal's structure or ground state is in some doubt; see the notes after the results.", "structure": {"cell": {"a": 6.077}, "sites": [["Hf", "4a", 0, 0, 0], ["Ni", "4c", 0.25, 0.25, 0.25], ["Sn", "4b", 0.5, 0.5, 0.5]], "relaxed_in": "r²SCAN", "starting_structure": "a calculated one from the Materials Project"}, "values": {"host_band_gap_eV": 0.46, "stable_charges": [0, -1], "transition_levels": [{"charges": "0/-1", "above_valence_band_eV": 0.03, "below_conduction_band_eV": 0.43, "kind": "shallow acceptor"}], "formation_energy_with_fermi_level_at_valence_band_top_eV": {"0": 0.63, "-1": 0.67}, "formation_energy_with_fermi_level_in_mid_gap_eV": 0.43, "growth_for_these_energies": {"favours_the_defect": "most", "chemical_potentials_from_elements_at_0_K_eV": {"Ga": -0.29, "Sn": -0.31}, "in_equilibrium_with": ["solid HfNiGa from the Materials Project"]}}, "ground_state": {"method": "r²SCAN", "program": "our DFT code", "energy_above_hull_meV_per_atom": 0, "magnetic_order": "none"}, "notes_on_the_results": {"notes": ["Aligned by the mean electrostatic potential, HSE06's valence-band top lies 0.07 eV below r²SCAN's, and its conduction-band bottom 0.08 eV below r²SCAN's, whose gap is 0.48 eV with the supercell's settings. These values leave out spin–orbit coupling, which narrows the ground state's gap by 0.07 eV. Unless it is said below, a deep level stays put while those edges move, so its depth changes by that edge's shift.", "The level (0/−1) is shallow: no deeper state of its hole was found by a search that began in PBEsol, and a hydrogen-like model with a calculated band mass of 1.4 free-electron masses binds it by roughly 0.034 eV.", "At a charge of −1, it has 4 Ni at 2.60 Å and 6 Hf at 2.97 Å, where Sn had 4 Ni at 2.63 Å and 6 Hf at 3.04 Å.", "The remaining notes are on the crystal's structure and ground state.", "Learned potentials relaxed some other structures of this formula and put them higher, and DFT didn't calculate them, so one may still be lower."]}, "run_times": {"this_property": ["Our DFT code, r²SCAN single point (3 atoms, 6×6×6 k-mesh): 5 s on 4 vCPUs (AMD EPYC).", "Our DFT code, HSE06 single point with band energies (3 atoms, 7×7×7 k-mesh, bands at 2 k-points): 20 s on 16 vCPUs (AMD EPYC).", "Our DFT code, r²SCAN single point with band energies (3 atoms, 7×7×7 k-mesh, bands at 4 k-points): 5 s on 4 vCPUs (AMD EPYC).", "Our DFT code, r²SCAN DFPT Γ-point phonons, permittivity and Born charges with their ground state (3 atoms, 7×7×7 k-mesh, further k-points of its own for the field's response): 38 s on 4 vCPUs (Intel Xeon Platinum 8259CL).", "pydefect, finite-size charge corrections, 7 runs: 1 to 3 s each on 4 vCPUs (AMD EPYC), summing to 14 s.", "Its runs, timed or not, include those on the perfect crystal, and any on an element, but not those behind its hull of competing phases."]}}